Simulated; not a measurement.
{"formula": "TmCo4B", "space_group": "P6/mmm", "property": "magnetic moments under pressure", "method": {"name": "r²SCAN, from cells of slightly less and more volume with the shape and atoms relaxed, at 0 K", "program": "our DFT code", "known_error": "In our tests of r²SCAN on three strongly magnetic metals, the net moment's fall with pressure was within 12% of the measured one in two of them, but three times too small in YFe₂, and in 29 crystals whose d ln m/d ln V was 1 or more, another meta-GGA found no magnetic order in half, and typically differed by a factor of two in the rest; none of those tests used our PAW files with 4f in the core."}, "notes": ["The remaining notes are on the crystal's structure and ground state.", "Tm is calculated as trivalent, with its 4f electrons held in the core, so their moment and levels are left out. Its PAW file is pslibrary's, regenerated with an added f projector that was set by agreement with VASP.", "r²SCAN puts the magnetic metals Cr, Fe and Co too low in energy beside many of their compounds, so one that has been made can seem unstable, most of all where that element is among its competing phases.", "r²SCAN can give a metal moments that are too large, or that the real one lacks, and can choose the wrong order."], "caution": "The crystal's structure or ground state is in some doubt; see the notes after the results.", "values": {"log_moment_slope_with_log_volume": 1.23, "hydrostatic_bulk_modulus_GPa": 172}, "structure": {"cell": {"a": 4.97, "c": 6.744}, "sites": [["Tm", "1a", 0, 0, 0], ["Tm", "1b", 0, 0, 0.5], ["Co", "2c", "1/3", "2/3", 0], ["Co", "6i", 0.5, 0, 0.2856], ["B", "2d", "1/3", "2/3", 0.5]], "relaxed_in": "r²SCAN", "starting_structure": "a calculated one from the Materials Project"}, "ground_state": {"method": "r²SCAN", "program": "our DFT code", "energy_above_hull_meV_per_atom": 46, "magnetic_order_without_4f_moments": "ferromagnetic", "kind_of_order_is_decided_in_this_method": false}, "notes_on_the_results": {"notes": ["With 2% less and more volume (steps of 0.02 in ln V), and the shape and atoms relaxed, in the same magnetic order, the pressure changes by +3.62 and −3.27 GPa, which is a bulk modulus of 172 GPa. Each 1% of volume changes a by 0.37% and c by 0.26%.", "The integral of the spin density's size, which is 1.05 μB per atom, changes by −2.34% when squeezed and by +2.59% when stretched, so d ln m/d ln V is 1.23. The net moment changes by −0.087 and +0.100 μB per formula unit.", "The remaining notes are on the crystal's structure and ground state.", "The magnetic order is undecided, since no other order was obtained on this structure.", "A distortion to a lower symmetry strains the crystal by up to 1.3% and shifts atoms by up to 0.04 Å, which is averaged out in the structure that is given."]}, "run_times": {"this_property": ["Our DFT code, r²SCAN relaxation in a fixed cell, 8 runs (12 atoms, 600 k-points, spin-polarised): from 43 s (3 steps) to 76 s (5 steps) on 16 vCPUs (AMD EPYC), summing to 7.6 min."]}}